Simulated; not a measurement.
{"formula": "Co6AuP4", "space_group": "P-6m2", "property": "electric field gradients and quadrupole couplings", "method": {"name": "r²SCAN", "program": "dft", "known_error": "These runs use the DFT code's usual PAW data, as the ground state did."}, "notes": ["The gradients are for atoms at rest. Vzz is the tensor's principal value of largest size. A coupling is the size of eQVzz/h, for the isotope's tabulated quadrupole moment Q (Stone, IAEA, INDC(NDS)-0833, 2021). A site's number counts its element's sites in the structure's order.", "Spin–orbit coupling is left out, which can move the gradients at and beside Au. In our tests it moved some heavy elements' by next to nothing, and Bi's in Bi₂Se₃ by over half.", "The remaining notes are on the crystal's structure and ground state.", "r²SCAN puts the magnetic metals Cr, Fe and Co too low in energy beside many of their compounds, so one that has been made can seem unstable, most of all where that element is among its competing phases.", "r²SCAN can give a metal moments that are too large, or that the real one lacks, and can choose the wrong order."], "caution": "Some of these results are doubtful; see the notes after them.", "structure": {"cell": {"a": 6.582, "c": 3.29}, "sites": [["Co", "3j", 0.5365, 0.4635, 0], ["Co", "3k", 0.1955, 0.8045, 0.5], ["Au", "1a", 0, 0, 0], ["P", "1c", "1/3", "2/3", 0], ["P", "3k", 0.8126, 0.1874, 0.5]], "relaxed_in": "r²SCAN", "starting_structure": "a calculated one from the Open Quantum Materials Database"}, "values": {"sites": {"Co1": {"Vzz_1e21_V_per_m2": -2.39, "asymmetry": 0.12, "isotope": "59Co", "quadrupole_coupling_size_MHz": 24.3, "highest_NQR_line_MHz": 5.19}, "Co2": {"Vzz_1e21_V_per_m2": 1.09, "asymmetry": 0.03, "isotope": "59Co", "quadrupole_coupling_size_MHz": 11.0, "highest_NQR_line_MHz": 2.36}, "Au": {"Vzz_1e21_V_per_m2": 5.54, "asymmetry": 0.02, "Vzz_axis": "along c", "isotope": "197Au", "quadrupole_coupling_size_MHz": 73.3, "highest_NQR_line_MHz": 36.6}, "P1": {"Vzz_1e21_V_per_m2": -0.85, "asymmetry": 0.02}, "P2": {"Vzz_1e21_V_per_m2": 5.1, "asymmetry": 0.94}}}, "ground_state": {"method": "r²SCAN", "program": "dft", "energy_above_hull_meV_per_atom": 83, "magnetic_order": "antiferromagnetic", "kind_of_order_is_decided_in_this_method": false}, "notes_on_the_results": {"notes": ["By Löwdin's projections in the DFT code, Au's d orbitals hold 9.59 electrons, and dxy + dx²−y² − (dxz + dyz)/2 − dz² is +0.05, with z along the axis of Vzz. These counts move charge from anions to cations, so they compare only between sites with like neighbours, and to about 0.03 electron. A positive imbalance makes Vzz more positive, but uneven p orbitals, which aren't counted, often outweigh it.", "The gradient at Au is less sure than the known error says. Those of linear gold(I) were 11 to 38% too small, and those of square-planar gold(III) up to 1.9 mm/s off, most of all where the measured one is near zero.", "At Co1, Co2, P1 and P2, a coarser mesh of k-points may change the gradient by up to a quarter, or by 0.04 × 10²¹ V/m² where it is small.", "The gradients are those of the magnetic state, whose order, uneven filling of the orbitals or slight distortion can give a site a gradient or an asymmetry that the structure's symmetry forbids. Where it makes a site's atoms differ, the largest is given. Vzz runs from −2.39 to −2.31 at Co1 and from +0.98 to +1.09 at Co2. An NQR line leaves out the hyperfine field of that order, which would split it.", "Where the asymmetry is near 1, Vzz's sign and axis say little.", "The remaining notes are on the crystal's structure and ground state.", "The magnetic order is undecided, since the lowest states are too close to rank with confidence."]}, "run_times": {"this_property": ["r²SCAN single point with electric field gradients (22 atoms, 784 k-points, spin-polarised): 3.7 min on 16 vCPUs (Intel Xeon).", "r²SCAN single point with electric field gradients on a coarser k-mesh as a check (22 atoms, 432 k-points, spin-polarised): 3.5 min on 16 vCPUs (Intel Xeon).", "r²SCAN single point (22 atoms, 512 k-points, spin-polarised): 2.7 min on 16 vCPUs (AMD EPYC).", "Together these used 2.6 vCPU-hours."]}}